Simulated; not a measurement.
{"formula": "Zr2PdCu", "space_group": "Amm2", "property": "magnetic moments under pressure", "method": {"name": "r²SCAN, from cells of slightly less and more volume with the shape and atoms relaxed, at 0 K", "program": "dft", "known_error": "In our tests of r²SCAN on three strongly magnetic metals, the net moment's fall with pressure was within 12% of the measured one in two of them, but three times too small in YFe₂, and in 29 crystals whose d ln m/d ln V was 1 or more, another meta-GGA found no magnetic order in half, and typically differed by a factor of two in the rest."}, "caution": "The crystal's structure or ground state is in some doubt; see the notes after the results.", "structure": {"cell": {"a": 4.249, "b": 3.342, "c": 10.328}, "sites": [["Zr", "2a", 0, 0, 0], ["Zr", "2b", 0.5, 0, 0.2889], ["Pd", "2a", 0, 0, 0.7217], ["Cu", "2b", 0.5, 0, 0.5615]], "relaxed_in": "r²SCAN", "starting_structure": "a calculated one from the Alexandria database"}, "values": {"log_moment_slope_with_log_volume": 1.31, "hydrostatic_bulk_modulus_GPa": 134}, "ground_state": {"method": "r²SCAN", "program": "dft", "energy_above_hull_meV_per_atom": 34, "magnetic_order": "antiferromagnetic", "kind_of_order_is_decided_in_this_method": false}, "notes_on_the_results": {"notes": ["With 2% less and more volume (steps of 0.02 in ln V), and the shape and atoms relaxed, in the same magnetic order, the pressure changes by +2.79 and −2.58 GPa, which is a bulk modulus of 134 GPa. Each 1% of volume changes a by 0.23%, b by 0.47% and c by 0.30%.", "The integral of the spin density's size, which is 0.17 μB per atom, changes by −3.25% when squeezed and by +1.98% when stretched, so d ln m/d ln V is 1.31.", "The remaining notes are on the crystal's structure and ground state.", "The magnetic order is undecided, since the lowest states are too close to rank with confidence. DFT often gives a metal weak moments that the real one lacks, so this one's may not be real."]}, "run_times": {"this_property": ["r²SCAN relaxation in a fixed cell, 6 runs (8 atoms, 594 k-points, spin-polarised): from 20 s (2 steps) to 68 s (3 steps) on 16 vCPUs (AMD EPYC), summing to 4.0 min."]}}